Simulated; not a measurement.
{"material": "Ba₀.₅Sr₀.₅GeO₃/BaGeO₃ on Ba₀.₅Sr₀.₅GeO₃(001)", "family": "junctions of perovskite oxides", "design": {"substrate": "Ba0.5Sr0.5GeO3", "face": "001", "first": "Ba0.5Sr0.5GeO3", "second": "BaGeO3"}, "method": "PAW at 520 eV. Each layer is relaxed in r²SCAN as a strained bulk crystal. Its band edges are those of a dielectric-dependent hybrid, which is PBE0 with its share of exact exchange set once to the inverse of the layer's electronic permittivity in r²SCAN. r²SCAN adds the shifts from a finer k-mesh and from spin–orbit coupling. The potentials at the atoms of an r²SCAN superlattice line up the two layers, whose middles are held while the interfaces relax, and the barriers are the mean of its two interfaces'.", "check_against_measurements": {"summary": "The barrier for holes was compared with five measured junctions (Schafranek et al., 2011; Treske et al., 2015; Baniecki et al., 2017; Kim et al., 2019; Hoffmann et al., 2026), which are too few for a verdict. Two of the five are photoemission values that their authors think 0.3 and 0.4 eV too small, and two more junctions were left out since laboratories disagree. Its mean error was 0.58 eV in a value, more than the measured values' mean size of 0.34 eV, and 0.43 eV in a change between two junctions, which beats predicting no change (0.73 eV) only through one of the five. Two barriers calculated as 1.1 eV were measured as 0.16 and 0.30 eV, and one calculated as −0.54 eV as 0.15 eV. HSE06, which hadn't been chosen beforehand, did better on the same five, with 0.37 eV in a value and 0.16 eV in a change. The barrier for electrons did worse than predicting no change, with a mean error of 1.2 eV on six junctions, whose values were derived from valence offsets and gaps, or from tunnelling fits that their authors call underestimates (Kim et al., 2017 and 2019; Cho et al., 2021). Alloys and the gaps are unchecked.", "properties": {"barrier for holes": {"bar": "missed, with too few cases, an error in a change of 0.43 eV, against a bar of 0.35 and 0.73 for predicting no change, and an error in a value of 0.58 eV, against a bar of 0.17", "least_change_taken_as_resolved": "0.75 eV"}}, "failed": {"barrier for electrons": "an error in a change of 0.83 eV, against a bar of 0.13 and 0.27 for predicting no change"}}, "no_result": "A layer has next to no gap in r²SCAN, so it has no permittivity to set the hybrid by.", "run_times": ["r²SCAN relaxation of a strained layer in the DFT code, 4 runs (20 atoms): 23 to 36 s each on 16 vCPUs (AMD EPYC, Intel Xeon).", "r²SCAN bands and permittivity of a strained layer in the DFT code (20 atoms): 62 s on 16 vCPUs (AMD EPYC).", "r²SCAN bands and permittivity of a strained layer in the DFT code, with no result: 9 s on 16 vCPUs (Intel Xeon).", "r²SCAN relaxation of the superlattice (120 atoms): 157 s on 16 vCPUs (AMD EPYC)."]}